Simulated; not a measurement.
{"material": "amorphous SiO₂/largely crystalline HfO₂ with an oxide layer of 75% Na and 25% Ti", "family": "dipole layers between amorphous silica and largely crystalline hafnia", "design": {"dopant": "Ti", "codopant": "Na", "share": 75}, "added_cations_1e14_per_cm2": {"Na": 5.44, "Ti": 1.81}, "method": "Learned potentials made this structure. NEP89 quenched the two films, and PET-MAD relaxed them, and then, with every mass set to 25 u, melted the middle of the stack at 5000 K, held it at 3200 K for 4.5 ps, cooled it to 1400 K in 9 ps and then to 100 K, and relaxed it. r²SCAN at 500 eV (PAW, Γ point, dipole correction) then relaxed it for up to 12 steps, towards 0.12 eV/Å. Atoms tagged 0 stayed where the potentials put them, and those tagged 2 moved as one body. The undoped stacks' and crystalline oxides' values were calculated beforehand in the DFT code, with the same PAW files. A threshold shift is the vacuum step of a blank, which is the same stack with a layer of HfO₂, less this stack's.", "check_against_measurements": "This method missed its check: for six elements, differences between mean shifts were 0.32 V off, where 0.25 was allowed and predicting no change gives 0.44. That supports a large change's direction, and not its size. The other quantities are unchecked. No measured shift was compared for Na. Measured with Ti alone, in other stacks: about +0.25 V for 1 nm of its oxide (Maeng et al., Applied Physics Letters 96, 082905, 2010).", "limits": "There is no silicon channel, gate metal or fixed charge, and the layer was put at the interface by hand. The potentials have no explicit long-range electrostatics. PET-MAD's energies favour large dipoles more than r²SCAN's do, so it probably exaggerates differences between layers. The slab's free faces can set its gap. The melt's height is fixed by an assumed volume for each oxide, which the added thickness mostly repeats.", "note": "This is one small glass. Its step scatters from glass to glass by 0.6 to 1.2 V, depending on the layer, so only the mean of many is a prediction. A state's shares are as the DFT code divides it among the atoms, and another division would give other shares.", "zero_of_the_shifts": "The blank only adds HfO₂ to HfO₂, which should shift nothing, yet its vacuum step lies 0.26 ± 0.05 V from that of the stack with no layer, for an unknown cause. So the zero of these shifts is unsure by about that much, and those from the blank were mostly more negative than the measured ones.", "threshold_shift_of_all_cells_V": {"mean": -1.309, "standard_error": 0.075, "cells": 128, "mean_from_the_stack_with_no_layer": -1.045}, "r2SCAN": {"vacuum_step_hafnia_less_silica_eV": -0.168, "slab_gap_eV": 3.172, "highest_filled_state_shares": {"O": 0.94, "Si": 0.02, "Hf": 0.01, "Na": 0.02, "Ti": 0.0}, "lowest_empty_state_shares": {"O": 0.2, "Si": 0.01, "Hf": 0.03, "Na": 0.0, "Ti": 0.77}, "threshold_shift_V": -1.673, "largest_force_left_eV_per_angstrom": 0.054, "dopants": {"Na": {"effective_coordination_number": 3.9, "oxygen_bond_angstrom": 2.306, "share_of_its_oxygens_on_Si": 0.67, "share_of_its_oxygens_on_Hf": 0.44}, "Ti": {"effective_coordination_number": 4.19, "oxygen_bond_angstrom": 1.883, "share_of_its_oxygens_on_Si": 0.12, "share_of_its_oxygens_on_Hf": 0.62}}, "Si_O_Si_bridges": 43, "oxygens_on_one_Si": 10, "O_O_bonds": 0}, "structure_from_the_learned_potentials": {"cell_angstrom": [10.5, 10.5, 28.0], "elements": "O Si O Si O O Si Si O Si O Si O O O O Si O O O O Si Si O O O Si O O O O O Si O O O O Si O O O O Si O O Si Si Si O O O Si O O Si O O O O O O Si Si O O O O O Si Si Si Si O Hf O O Hf O O O Hf Hf O O O Hf O Hf O Hf O O Hf O O O O Hf O O O O O Hf Hf O O Hf Hf O O Hf Hf O Hf O O Hf O O O O O O O O Hf O Hf O Hf O O O O O O Hf O O O Hf Hf Hf O Na Ti Na O Na O Na O O Na Ti O Na O", "tags": "001110000111110001010111100110010101011101101011111100110110000000000011112222222112121111212222121111112121222222222121111222211122121211112111111111111111111", "positions_angstrom": [[10.264, 2.8, 5.327], [2.263, 7.018, 6.872], [5.69, 5.019, 12.361], [8.012, 10.424, 13.194], [1.178, 8.29, 10.383], [3.798, 2.827, 8.117], [10.419, 5.594, 7.367], [8.931, 3.667, 5.836], [3.517, 6.931, 5.869], [4.188, 9.144, 11.311], [7.468, 0.784, 9.792], [3.984, 2.547, 9.72], [9.281, 2.519, 9.885], [5.026, 1.402, 10.005], [2.628, 7.058, 8.452], [5.298, 7.05, 7.692], [6.586, 6.3, 8.285], [6.512, 10.112, 13.756], [7.691, 7.498, 8.35], [10.255, 7.195, 13.14], [1.378, 5.684, 6.689], [9.989, 0.64, 15.628], [5.267, 9.123, 14.2], [0.063, 2.152, 15.765], [0.621, 0.363, 10.794], [4.754, 1.205, 6.175], [3.985, 2.627, 6.512], [5.657, 9.482, 10.686], [2.082, 1.158, 12.909], [5.816, 10.239, 8.146], [1.142, 0.468, 5.958], [4.258, 9.076, 12.908], [9.658, 3.0, 8.397], [3.116, 10.241, 10.854], [2.437, 2.69, 5.964], [2.504, 6.716, 13.964], [10.167, 6.987, 8.144], [8.907, 7.47, 12.365], [4.53, 3.933, 10.341], [8.151, 1.249, 12.205], [7.506, 3.908, 5.05], [1.96, 5.782, 10.737], [6.002, 0.174, 9.659], [3.308, 9.922, 7.268], [8.938, 7.012, 10.736], [5.055, 7.336, 6.105], [0.441, 9.612, 9.798], [9.059, 7.63, 9.237], [6.399, 5.649, 9.775], [7.055, 3.276, 10.888], [9.408, 9.191, 9.473], [5.986, 4.497, 10.863], [1.452, 8.335, 6.364], [1.031, 9.946, 8.364], [2.309, 7.162, 10.061], [2.537, 2.213, 10.382], [5.306, 8.948, 5.882], [3.719, 7.701, 10.74], [7.767, 6.579, 13.107], [5.923, 6.235, 5.24], [10.247, 4.506, 8.55], [1.723, 9.815, 6.942], [6.281, 4.722, 5.811], [6.855, 5.044, 7.3], [4.933, 3.802, 5.883], [8.547, 2.899, 7.219], [9.44, 5.187, 6.146], [0.447, 2.175, 7.812], [0.943, 2.064, 6.243], [4.836, 10.209, 6.84], [2.078, 0.911, 11.38], [8.0, 1.962, 10.757], [0.772, 7.826, 19.028], [7.59, 4.324, 17.364], [0.717, 6.429, 22.887], [0.712, 8.871, 22.948], [9.466, 2.483, 22.526], [2.463, 6.478, 20.928], [4.212, 6.428, 22.885], [2.464, 1.231, 20.944], [2.463, 7.724, 22.517], [4.3, 4.14, 17.464], [2.056, 7.493, 16.794], [9.463, 9.203, 21.135], [6.158, 8.19, 17.29], [5.966, 2.483, 22.526], [4.316, 0.118, 19.236], [6.019, 1.6, 18.763], [9.456, 8.156, 17.234], [0.866, 9.064, 17.435], [5.96, 6.482, 20.927], [7.98, 2.639, 18.597], [0.716, 5.066, 21.41], [2.464, 3.949, 21.129], [7.715, 8.871, 22.95], [0.714, 3.628, 22.945], [7.827, 0.126, 19.326], [9.464, 7.727, 22.518], [9.428, 5.202, 17.303], [2.358, 4.952, 17.452], [7.771, 7.858, 19.184], [9.286, 0.334, 17.134], [4.145, 2.602, 18.925], [9.524, 6.563, 18.801], [4.214, 10.318, 21.426], [0.683, 0.054, 19.198], [9.467, 6.479, 20.931], [2.34, 6.492, 18.805], [7.715, 10.319, 21.428], [5.966, 3.954, 21.131], [7.715, 1.186, 22.903], [2.464, 2.481, 22.526], [0.714, 10.318, 21.427], [9.468, 3.949, 21.127], [7.717, 5.065, 21.408], [0.717, 1.184, 22.903], [4.212, 8.869, 22.946], [9.57, 1.463, 18.887], [4.215, 1.183, 22.902], [6.152, 0.172, 17.396], [4.205, 5.328, 19.253], [5.7, 7.606, 14.52], [0.72, 2.563, 18.431], [5.965, 9.207, 21.139], [7.718, 3.628, 22.941], [5.965, 1.235, 20.944], [5.963, 7.725, 22.517], [4.202, 5.08, 15.484], [7.789, 9.272, 17.784], [7.492, 4.787, 15.362], [4.214, 5.065, 21.409], [2.463, 9.204, 21.135], [7.68, 5.343, 19.247], [9.465, 1.23, 20.945], [4.066, 7.828, 18.692], [7.712, 6.431, 22.881], [2.564, 10.312, 17.42], [2.511, 1.374, 18.728], [0.669, 5.37, 19.38], [5.917, 5.482, 17.404], [4.213, 3.626, 22.942], [6.307, 5.774, 14.166], [4.487, 9.439, 17.464], [5.925, 6.815, 18.858], [0.626, 9.994, 15.541], [1.836, 4.164, 9.335], [1.155, 3.457, 16.645], [9.548, 6.092, 15.156], [2.723, 2.539, 16.756], [3.657, 5.944, 12.237], [4.395, 9.699, 15.43], [1.344, 8.71, 13.629], [5.946, 2.943, 17.198], [8.551, 9.099, 12.442], [0.929, 5.402, 12.761], [2.555, 5.975, 15.503], [1.155, 4.685, 15.244], [2.68, 0.858, 15.015], [8.872, 0.376, 14.498]]}, "structure_after_r2SCAN": {"cell_angstrom": [10.5, 10.5, 28.0], "elements": "O Si O Si O O Si Si O Si O Si O O O O Si O O O O Si Si O O O Si O O O O O Si O O O O Si O O O O Si O O Si Si Si O O O Si O O Si O O O O O O Si Si O O O O O Si Si Si Si O Hf O O Hf O O O Hf Hf O O O Hf O Hf O Hf O O Hf O O O O Hf O O O O O Hf Hf O O Hf Hf O O Hf Hf O Hf O O Hf O O O O O O O O Hf O Hf O Hf O O O O O O Hf O O O Hf Hf Hf O Na Ti Na O Na O Na O O Na Ti O Na O", "tags": "001110000111110001010111100110010101011101101011111100110110000000000011112222222112121111212222121111112121222222222121111222211122121211112111111111111111111", "positions_angstrom": [[10.264, 2.8, 5.327], [2.263, 7.018, 6.872], [5.854, 5.019, 12.342], [8.273, 10.479, 13.086], [1.203, 8.282, 10.378], [3.798, 2.827, 8.117], [10.419, 5.594, 7.367], [8.931, 3.667, 5.836], [3.517, 6.931, 5.869], [4.261, 9.146, 11.246], [7.527, 0.796, 9.755], [4.04, 2.561, 9.715], [9.364, 2.518, 9.888], [5.095, 1.428, 10.005], [2.628, 7.058, 8.452], [5.298, 7.05, 7.692], [6.586, 6.3, 8.285], [6.797, 10.098, 13.633], [7.691, 7.498, 8.35], [10.409, 7.261, 13.017], [1.378, 5.684, 6.689], [10.403, 0.797, 15.358], [5.495, 9.192, 14.058], [0.473, 2.315, 15.459], [0.668, 0.358, 10.773], [4.754, 1.205, 6.175], [3.985, 2.627, 6.512], [5.728, 9.462, 10.612], [2.171, 1.132, 12.84], [5.816, 10.239, 8.146], [1.142, 0.468, 5.958], [4.416, 9.207, 12.828], [9.658, 3.0, 8.397], [3.169, 10.22, 10.761], [2.437, 2.69, 5.964], [2.75, 6.899, 13.704], [10.167, 6.987, 8.144], [9.046, 7.556, 12.275], [4.58, 3.941, 10.36], [8.276, 1.334, 12.158], [7.506, 3.908, 5.05], [2.009, 5.758, 10.7], [6.057, 0.193, 9.64], [3.308, 9.922, 7.268], [9.008, 7.006, 10.685], [5.055, 7.336, 6.105], [0.455, 9.597, 9.796], [9.069, 7.644, 9.208], [6.414, 5.666, 9.767], [7.118, 3.285, 10.782], [9.423, 9.201, 9.44], [6.06, 4.498, 10.844], [1.452, 8.335, 6.364], [1.031, 9.946, 8.364], [2.34, 7.158, 10.063], [2.591, 2.205, 10.352], [5.306, 8.948, 5.882], [3.758, 7.694, 10.73], [7.844, 6.803, 13.027], [5.923, 6.235, 5.24], [10.247, 4.506, 8.55], [1.723, 9.815, 6.942], [6.281, 4.722, 5.811], [6.855, 5.044, 7.3], [4.933, 3.802, 5.883], [8.547, 2.899, 7.219], [9.44, 5.187, 6.146], [0.447, 2.175, 7.812], [0.943, 2.064, 6.243], [4.836, 10.209, 6.84], [2.142, 0.889, 11.313], [8.063, 1.979, 10.711], [1.242, 8.048, 18.752], [8.031, 4.517, 17.074], [1.191, 6.674, 22.582], [1.185, 9.116, 22.644], [9.94, 2.728, 22.221], [2.936, 6.723, 20.624], [4.686, 6.673, 22.581], [2.937, 1.475, 20.64], [2.936, 7.969, 22.213], [4.741, 4.335, 17.177], [2.494, 7.678, 16.519], [9.937, 9.448, 20.831], [6.62, 8.412, 17.02], [6.439, 2.728, 22.221], [4.782, 0.361, 18.955], [6.483, 1.813, 18.47], [9.915, 8.353, 16.958], [1.324, 9.279, 17.177], [6.434, 6.727, 20.623], [8.439, 2.853, 18.29], [1.19, 5.31, 21.106], [2.937, 4.193, 20.824], [8.188, 9.116, 22.646], [1.188, 3.872, 22.64], [8.296, 0.358, 19.032], [9.937, 7.971, 22.214], [9.856, 5.412, 17.021], [2.813, 5.14, 17.152], [8.234, 8.077, 18.903], [9.749, 0.531, 16.881], [4.589, 2.825, 18.627], [9.985, 6.787, 18.501], [4.687, 10.562, 21.122], [1.135, 0.292, 18.915], [9.94, 6.723, 20.627], [2.8, 6.697, 18.503], [8.189, 10.564, 21.124], [6.439, 4.198, 20.826], [8.189, 1.43, 22.599], [2.938, 2.725, 22.222], [1.187, 10.562, 21.122], [9.941, 4.194, 20.822], [8.191, 5.31, 21.103], [1.191, 1.428, 22.598], [4.686, 9.114, 22.642], [10.024, 1.684, 18.6], [4.689, 1.428, 22.597], [6.614, 0.386, 17.117], [4.688, 5.542, 18.937], [5.791, 7.671, 14.442], [1.173, 2.788, 18.124], [6.439, 9.452, 20.834], [8.191, 3.872, 22.636], [6.438, 1.479, 20.64], [6.437, 7.97, 22.213], [4.578, 5.209, 15.149], [8.252, 9.48, 17.51], [7.892, 4.875, 15.078], [4.687, 5.309, 21.105], [2.936, 9.448, 20.831], [8.099, 5.568, 18.931], [9.938, 1.474, 20.641], [4.522, 8.033, 18.42], [8.186, 6.675, 22.577], [3.005, 10.516, 17.181], [2.961, 1.597, 18.445], [1.131, 5.589, 19.068], [6.35, 5.717, 17.021], [4.687, 3.871, 22.638], [6.479, 5.837, 14.12], [4.943, 9.651, 17.243], [6.392, 7.011, 18.542], [1.04, 10.156, 15.275], [1.796, 4.103, 9.374], [1.594, 3.614, 16.35], [9.811, 6.332, 14.972], [3.164, 2.719, 16.45], [3.786, 5.793, 12.103], [4.718, 9.917, 15.26], [1.505, 8.852, 13.376], [6.387, 3.153, 16.917], [8.833, 9.213, 12.26], [1.035, 5.436, 12.716], [2.92, 6.176, 15.233], [1.543, 4.873, 14.984], [3.056, 0.952, 14.822], [9.201, 0.442, 14.335]]}, "run_times": ["melt and quench of 2 cells with the learned potential PET-MAD, 64 runs (159 atoms): 2,550 to 6,234 s each on 4 vCPUs (AMD EPYC, Intel Xeon).", "r²SCAN relaxation, 128 runs (159 atoms): 99 to 938 s each on 16 vCPUs (AMD EPYC, Intel Xeon).", "HSE06 single point, 4 runs (159 atoms): 542 to 815 s each on 16 vCPUs (AMD EPYC, Intel Xeon)."]}